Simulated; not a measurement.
{"series": "one dangling bond's passivants (at H114, a dangling bond on Si, backed by one Ge, one O and one Si) in a stack of HfO₂/SiO₂ on Si₀.₅Ge₀.₅(001), by the passivant", "what_changes": "the passivant", "about": "These values are gathered from the members' own records, and the series may have further members that aren't given here. A pair of members is compared in the methods that have both. The methods disagree on it if two put it in opposite orders, each by more than any stated margin, and it's otherwise too close to tell if one is within that margin. Signs are counted likewise. A percentage is null where the mean size is within the margin. Agreement between methods doesn't show that they're right.", "quantities": [{"quantity": "the binding energy against the free atoms or radicals, in eV, with the Fermi level at mid-gap in Si₀.₅Ge₀.₅", "methods_and_checks": ["Plane-wave PAW DFT, with waves that fade out about a cutoff of 510 eV and end at 561, the one k-point (¼, ¼, ¼) and 0.01 eV of Gaussian smearing. The meta-GGA r²SCAN and the screened hybrid HSE06 each relaxed all the atoms, at a fixed lattice. The learned potential PET-MAD proposed the forms. Each defect is in its lowest held charge, and a group such as OH is whole unless a note says otherwise. A layer's band edges are calculated apart, in the same functional on a k-mesh, and lined up by the potential at its inner atoms. They are the bulk material's, and lack a thin layer's confinement, though a monolayer's are those of the lone sheet. A crystal's have r²SCAN's shift from spin–orbit coupling, which nothing else has, and a glass's lie in the tails of its bands. Against 10 measured activation energies of H₂'s reaction with dangling bonds and of the H's loss, with zero-point terms, HSE06 was 0.35 eV off on average (16% of their size). That missed our marks, but beat predicting no change between like cases. The others' mean misses were: HISS 0.36 eV (17%), r²SCAN 0.39 eV (18%). At the Si and Ge of a channel, its barriers counted from H₂ in the gas were on average 0.33 eV too low (21%), and its energies to free an H atom 0.48 eV too high (18%). Some of the measured barriers count from H₂ dissolved in the oxide, which could move that first error by 0.1 eV (6%) either way. Those are all in Si, SiGe, SiC or SiO₂, and no other material's, passivant's or step's energy was checked. r²SCAN's anharmonic X–H stretches were on average 2.6% from 12 measured ones, some of them on free surfaces. That failed our check, as it did no better between like cases than predicting no change. Against 10 measured levels of dangling bonds at Si and SiC under SiO₂, HSE06 was 0.58 eV off on average (28% of the gap). That failed our check, as it did no better between like cases than predicting no change. On Si its +1/0 levels were on average 0.31 eV too low (28%), and its 0/−1 levels 0.13 eV too high (12%). On SiC those of a C adatom over a second-layer C, which may not be the measured centre, were 2.01 eV too high (62%). Against 46 measured levels of main-group defects in bulk crystals, placed in the middle of such stacks' channels, HSE06 gave a value for 43, and was 0.13 eV off on average (7% of the gap). That missed our marks, but beat predicting no change between like cases. Against 24 measured levels of transition metals placed likewise, HSE06 was 0.18 eV off on average (13% of the gap). That passed our check. Against 9 measured levels in insulators, which are less surely assigned, HSE06 gave a value for 7, and was 0.54 eV off on average (8% of the insulator's calculated gap), mostly too low. That missed our marks, but beat predicting no change between like cases. Against 36 measured valence offsets at insulators, HSE06 was 0.73 eV off on average (36% of their size), mostly too low. That missed our marks, but beat predicting no change between like cases. HSE06's isotropic hyperfine couplings were a median of 22% from 9 measured ones. That missed our marks, but beat predicting no change between like cases. For HfO₂/SiO₂ on Si₀.₅Ge₀.₅(001), the HSE06 barrier for holes from amorphous HfO₂ into amorphous SiO₂, as a mean over its interfaces, is 0.54 eV (53%) under the median of 2 laboratories' measurements. For HfO₂/SiO₂ on Si₀.₅Ge₀.₅(001), the HSE06 barrier for electrons from Si₀.₅Ge₀.₅ into amorphous SiO₂, as a mean over its interfaces, is 0.75 eV (24%) under one laboratory's measurement. "], "members": [{"member": "Cl", "note": "The stack was built round an H atom at this site, so a larger passivant may have less room than one that was there as the insulator grew.", "HSE06": 4.36, "HISS": 4.41, "r²SCAN": 4.49}, {"member": "F", "note": "The stack was built round an H atom at this site, so a larger passivant may have less room than one that was there as the insulator grew.", "HSE06": 6.23, "HISS": 6.36, "r²SCAN": 6.36}, {"member": "H", "HSE06": 3.64, "HISS": 3.71, "r²SCAN": 3.65}, {"member": "OH", "note": "The stack was built round an H atom at this site, so a larger passivant may have less room than one that was there as the insulator grew.", "HSE06": 5.17, "HISS": 5.27, "r²SCAN": 5.26}], "agreement": {"margin": 0.05, "all methods": {"on_each_member's_sign": {"agree": 4, "disagree": 0}, "on_each_pair's_order": {"agree": 6, "disagree": 0}}, "HISS against HSE06": {"on_each_member's_sign": {"agree": 4, "disagree": 0}, "on_each_pair's_order": {"agree": 6, "disagree": 0}, "mean_difference": 0.0875, "mean_absolute_difference_as_percent_of_the_mean_size": 1.8, "mean_absolute_difference_in_changes_between_members_as_percent_of_their_mean_size": 3.1}, "r²SCAN against HSE06": {"on_each_member's_sign": {"agree": 4, "disagree": 0}, "on_each_pair's_order": {"agree": 6, "disagree": 0}, "mean_difference": 0.09, "mean_absolute_difference_as_percent_of_the_mean_size": 1.9, "mean_absolute_difference_in_changes_between_members_as_percent_of_their_mean_size": 4.7}}}, {"quantity": "the energy that passivation takes up, in eV, with atoms exchanged with their elements and the Fermi level at mid-gap in Si₀.₅Ge₀.₅", "methods_and_checks": ["Plane-wave PAW DFT, with waves that fade out about a cutoff of 510 eV and end at 561, the one k-point (¼, ¼, ¼) and 0.01 eV of Gaussian smearing. The meta-GGA r²SCAN and the screened hybrid HSE06 each relaxed all the atoms, at a fixed lattice. The learned potential PET-MAD proposed the forms. Each defect is in its lowest held charge, and a group such as OH is whole unless a note says otherwise. A layer's band edges are calculated apart, in the same functional on a k-mesh, and lined up by the potential at its inner atoms. They are the bulk material's, and lack a thin layer's confinement, though a monolayer's are those of the lone sheet. A crystal's have r²SCAN's shift from spin–orbit coupling, which nothing else has, and a glass's lie in the tails of its bands. Against 10 measured activation energies of H₂'s reaction with dangling bonds and of the H's loss, with zero-point terms, HSE06 was 0.35 eV off on average (16% of their size). That missed our marks, but beat predicting no change between like cases. The others' mean misses were: HISS 0.36 eV (17%), r²SCAN 0.39 eV (18%). At the Si and Ge of a channel, its barriers counted from H₂ in the gas were on average 0.33 eV too low (21%), and its energies to free an H atom 0.48 eV too high (18%). Some of the measured barriers count from H₂ dissolved in the oxide, which could move that first error by 0.1 eV (6%) either way. Those are all in Si, SiGe, SiC or SiO₂, and no other material's, passivant's or step's energy was checked. r²SCAN's anharmonic X–H stretches were on average 2.6% from 12 measured ones, some of them on free surfaces. That failed our check, as it did no better between like cases than predicting no change. Against 10 measured levels of dangling bonds at Si and SiC under SiO₂, HSE06 was 0.58 eV off on average (28% of the gap). That failed our check, as it did no better between like cases than predicting no change. On Si its +1/0 levels were on average 0.31 eV too low (28%), and its 0/−1 levels 0.13 eV too high (12%). On SiC those of a C adatom over a second-layer C, which may not be the measured centre, were 2.01 eV too high (62%). Against 46 measured levels of main-group defects in bulk crystals, placed in the middle of such stacks' channels, HSE06 gave a value for 43, and was 0.13 eV off on average (7% of the gap). That missed our marks, but beat predicting no change between like cases. Against 24 measured levels of transition metals placed likewise, HSE06 was 0.18 eV off on average (13% of the gap). That passed our check. Against 9 measured levels in insulators, which are less surely assigned, HSE06 gave a value for 7, and was 0.54 eV off on average (8% of the insulator's calculated gap), mostly too low. That missed our marks, but beat predicting no change between like cases. Against 36 measured valence offsets at insulators, HSE06 was 0.73 eV off on average (36% of their size), mostly too low. That missed our marks, but beat predicting no change between like cases. HSE06's isotropic hyperfine couplings were a median of 22% from 9 measured ones. That missed our marks, but beat predicting no change between like cases. For HfO₂/SiO₂ on Si₀.₅Ge₀.₅(001), the HSE06 barrier for holes from amorphous HfO₂ into amorphous SiO₂, as a mean over its interfaces, is 0.54 eV (53%) under the median of 2 laboratories' measurements. For HfO₂/SiO₂ on Si₀.₅Ge₀.₅(001), the HSE06 barrier for electrons from Si₀.₅Ge₀.₅ into amorphous SiO₂, as a mean over its interfaces, is 0.75 eV (24%) under one laboratory's measurement. "], "members": [{"member": "Cl", "note": "The stack was built round an H atom at this site, so a larger passivant may have less room than one that was there as the insulator grew.", "HSE06": -3.05, "HISS": -3.2, "r²SCAN": -3.19}, {"member": "F", "note": "The stack was built round an H atom at this site, so a larger passivant may have less room than one that was there as the insulator grew.", "HSE06": -5.45, "HISS": -5.71, "r²SCAN": -5.5}, {"member": "H", "HSE06": -1.37, "HISS": -1.45, "r²SCAN": -1.32}, {"member": "OH", "note": "The stack was built round an H atom at this site, so a larger passivant may have less room than one that was there as the insulator grew.", "HSE06": -4.78, "HISS": -5.04, "r²SCAN": -4.81}, {"member": "P in place of the Si", "HSE06": -0.41, "HISS": -0.37, "r²SCAN": -0.3}], "agreement": {"margin": 0.05, "all methods": {"on_each_member's_sign": {"agree": 5, "disagree": 0}, "on_each_pair's_order": {"agree": 10, "disagree": 0}}, "HISS against HSE06": {"on_each_member's_sign": {"agree": 5, "disagree": 0}, "on_each_pair's_order": {"agree": 10, "disagree": 0}, "mean_difference": -0.142, "mean_absolute_difference_as_percent_of_the_mean_size": 5.2, "mean_absolute_difference_in_changes_between_members_as_percent_of_their_mean_size": 5.8}, "r²SCAN against HSE06": {"on_each_member's_sign": {"agree": 5, "disagree": 0}, "on_each_pair's_order": {"agree": 10, "disagree": 0}, "mean_difference": -0.012, "mean_absolute_difference_as_percent_of_the_mean_size": 2.5, "mean_absolute_difference_in_changes_between_members_as_percent_of_their_mean_size": 4.4}}}]}